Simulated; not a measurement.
{"formula": "InAl2Ge2", "space_group": "P-3m1", "property": "plasma frequency and Fermi velocity", "method": {"name": "r²SCAN", "program": "The DFT code and BoltzTraP2 26.3.1", "known_error": "In our tests on 28 metals, its plasma frequencies missed the measured ones by 13% in the median and were mostly too high, most of all in the magnets Fe and FeSn, at 1.7 and 2.6 times the measured."}, "notes": ["BoltzTraP2 interpolated the bands from 214 irreducible k-points. The sums over the Fermi surface are at 300 K, without spin–orbit coupling. The plasma frequency is Drude's, unscreened. All electrons are taken to have one mean free path λ, which isn't calculated. Correlations that make electrons heavier are left out."], "structure": {"cell": {"a": 4.144, "c": 7.183}, "sites": [["In", "1a", 0, 0, 0], ["Al", "2d", "1/3", "2/3", 0.3804], ["Ge", "2d", "1/3", "2/3", 0.7478]], "relaxed_in": "r²SCAN", "starting_structure": "a calculated one from the Alexandria database"}, "values": {"plasma_frequency_eV": 4.89, "rms_fermi_velocity_1e5_m_per_s": 7.44, "resistivity_times_mean_free_path_1e-16_ohm_m2": 17.4, "lowest_plasma_frequency_eV": 4.84, "highest_plasma_frequency_eV": 4.92, "resistivity_times_mean_free_path_along_best_axis_1e-16_ohm_m2": 17.2, "resistivity_times_mean_free_path_along_worst_axis_1e-16_ohm_m2": 17.7}, "ground_state": {"method": "r²SCAN", "program": "dft", "energy_above_hull_meV_per_atom": 52, "magnetic_order": "none"}, "notes_on_the_results": {"notes": ["The plasma frequency is 4.92 eV in the ab plane and 4.84 along c, with a root mean square of 4.89. On their own k-mesh, these sums have 0.35 states per eV and atom at the Fermi level.", "The resistivity times λ is 17.2 × 10⁻¹⁶ Ω m² in the ab plane and 17.7 along c, with a harmonic mean of 17.4."]}, "run_times": {"this_property": ["r²SCAN single point with band energies, 3 runs (5 atoms, 450 k-points): from 7 s (bands at 94 k-points) to 18 s (bands at 320 k-points) on 4 vCPUs (AMD EPYC), summing to 37 s.", "BoltzTraP2, band interpolation and Boltzmann transport, 2 runs (5 atoms, 4 bands): 8 s (94 irreducible k-points) and 9 s (214 irreducible k-points) on 4 vCPUs (AMD EPYC).", "Together these used 3.6 vCPU-minutes."]}}